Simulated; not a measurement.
{"formula": "BaSc2Te4", "space_group": "Pnma", "property": "point defect", "of": {"defect": "Zr on Sc's site", "site": ["Sc", "4c", 0.0804, 0.25, 0.9035]}, "method": {"name": "r²SCAN+rVV10 supercell at one k-point, searched from several starting structures in PBEsol, corrected for its size, and set against HSE06's band edges", "program": "VASP 6.6.1, with our DFT code for the band edges and the permittivity, and pydefect 0.10.1 for the correction"}, "notes": ["Charges from +1 to −1 were calculated, in a supercell of 84 atoms whose images lie 12.9 Å apart. There, at one mean-value k-point, away from Γ, VASP relaxed twelve defect structures with PBEsol, and then, with r²SCAN+rVV10, the best at each charge that the defect held. A relaxation stops, often at its first step in the second functional, once it is predicted to gain under 4 meV more in the first or 8 meV in the second, and that gain is counted. One that runs out of steps may have up to 50 meV left. The size correction (after Kumagai and Oba) uses a static permittivity of 16 to 20 by axis. Of two sites it is on the one that is lowest at a charge of +1, by 0.05 eV in PBEsol. Its other charges were started only there, and on another site its levels may differ.", "The remaining notes are on the crystal's structure and ground state.", "Without spin–orbit coupling, a narrow gap in r²SCAN+rVV10 of a compound of Sb, Te, Hg or Tl can be too wide as well as too narrow.", "With spin–orbit coupling a gap in r²SCAN+rVV10 is usually too narrow, so it needn't be nearer the real one than the gap without."], "caution": "Some of these results are doubtful; see the notes after them.", "values": {"host_band_gap_eV": 1.04, "stable_charges": [1, 0], "transition_levels": [{"charges": "+1/0", "above_valence_band_eV": 0.82, "below_conduction_band_eV": 0.22}], "formation_energy_with_fermi_level_at_valence_band_top_eV": {"+1": -0.51, "0": 0.31, "-1": 1.85}, "formation_energy_with_fermi_level_in_mid_gap_eV": 0.01, "growth_for_these_energies": {"favours_the_defect": "most", "chemical_potentials_from_elements_at_0_K_eV": {"Zr": -1.05, "Sc": -2.07}, "in_equilibrium_with": ["solid BaTe from the Materials Project", "solid Zr₅Te₈ (structure by analogy)", "solid ZrTe from the Materials Project"]}, "unpaired_electrons": {"+1": 0, "0": 1}, "capture_of_a_carrier": {"charge_before": 0, "captures": "hole", "zero_phonon_line_eV": 0.82, "relaxation_energy_eV": 0.13, "mean_phonon_energy_meV": null, "huang_rhys_factor": null, "classical_barrier_to_nonradiative_capture_eV": null, "emission_peak_if_radiative_eV": 0.69, "emission_width_at_300_K_eV": 0.19}}, "structure": {"cell": {"a": 13.349, "b": 4.284, "c": 15.595}, "sites": [["Ba", "4c", 0.2374, 0.25, 0.1718], ["Sc", "4c", 0.0561, 0.25, 0.3904], ["Sc", "4c", 0.0804, 0.25, 0.9035], ["Te", "4c", 0.0882, 0.25, 0.5738], ["Te", "4c", 0.297, 0.25, 0.8502], ["Te", "4c", 0.3781, 0.25, 0.5264], ["Te", "4c", 0.4716, 0.25, 0.2845]], "relaxed_in": "r²SCAN+rVV10", "starting_structure": "a calculated one from the Materials Project"}, "ground_state": {"method": "r²SCAN+rVV10", "program": "our DFT code", "energy_above_hull_meV_per_atom": 0, "magnetic_order": "none"}, "notes_on_the_results": {"notes": ["Aligned by the mean electrostatic potential, HSE06's valence-band top lies 0.18 eV below r²SCAN+rVV10's, and its conduction-band bottom 0.20 eV above r²SCAN+rVV10's, whose gap is 0.65 eV with the supercell's settings. These values leave out spin–orbit coupling, which narrows the ground state's gap by 0.22 eV. Unless it is said below, a deep level stays put while those edges move, so its depth changes by that edge's shift.", "No negative state was found to be stable in the gap (though the crossing (0/−1) lies only 0.50 eV inside the conduction band).", "At a charge of +1, it has 6 Te at 2.89 to 2.98 Å, where Sc had 6 Te at 2.91 to 3.01 Å. At a charge of 0, with one unpaired electron and 53% of the atoms' spin on one Zr, it has 6 Te at 2.92 to 3.01 Å, where Sc had 6 Te at 2.91 to 3.01 Å.", "At a charge of 0 the defect can capture a hole from the valence-band top, which frees 0.82 eV. The atoms then move, by 1.5 amu^½ Å in mass-weighted distance, and give 0.13 eV to phonons, so the emission peaks at 0.69 eV. Of that relaxation, 0.07 eV is the correction for the cell's size, mostly for the ions' polarisation beyond it. The motion and its forces are only those within the cell. They relax too little within the cell for the phonons' energy to be told from noise, but by a classical estimate the band is 0.19 eV wide at half its height at 300 K. As it came, that energy is 20 meV, for a Huang–Rhys factor of 6.4, which is only for information. The two states' parabolas cross 0.91 eV up, which is the classical barrier to capture without light. Any error in HSE06's gap passes into these energies. This isn't the light of a transition within Zr's own d or f shells, which wasn't calculated. With so little relaxation the barrier can't be told from noise either. In our tests in GaN, this method's emission peaks were 0.15 to 0.9 eV too low.", "Where Zr has a partly filled d or f shell, its levels are less sure, since r²SCAN misplaces such a shell. At a charge of −1 the extra electrons spread widely from each of the search's usual starting structures that settled in PBEsol, whose conduction band lies too low. So four distorted starting structures were relaxed again at a k-point where that band lies 0.35 eV higher. None gave a settled structure with those electrons localised in the gap. A DX centre isn't ruled out.", "With the Fermi level less than 0.51 eV above the valence-band top its energy is below zero, so it would form until it had pushed the Fermi level back.", "At a charge of −1, where it isn't stable, the last carriers may be the band's own, which only so small a cell holds near the defect. Only the nearest neighbours are listed, so longer bonds may be left out.", "The remaining notes are on the crystal's structure and ground state.", "The ground state's band edges weren't searched for again with spin–orbit coupling, so its gap with that may be too wide."], "on_the_method": {"known_error": "Twenty donors' levels were 0.15 eV from measured ones on average, but the seven deeper than 0.1 eV were 0.4 off and the worst 1.4; formation energies were 0.5 eV off for Schottky and Frenkel pairs, nearly all in halides, and a like calculation of neutral oxygen vacancies was 0.8 eV off."}}, "run_times": {"this_property": ["Our DFT code, r²SCAN single point, 2 runs (28 atoms): 23 s (12 k-points) and 91 s (60 k-points) on 4 vCPUs (Intel Xeon).", "Our DFT code, r²SCAN single point with band energies (28 atoms, 24 k-points, bands at 63 k-points): 4 s on one H100 GPU.", "Our DFT code, r²SCAN single point with band energies (28 atoms, 24 k-points, bands at 4 k-points): 67 s on 4 vCPUs (Intel Xeon Platinum 8375C).", "Our DFT code, HSE06 single point with band energies (28 atoms, 10 k-points, bands at 1 k-point): 4.8 min on 32 vCPUs (AMD EPYC).", "Our DFT code, r²SCAN single point with band energies (28 atoms, 24 k-points, bands at 4 k-points): 16 s on 16 vCPUs (AMD EPYC).", "Our DFT code, r²SCAN DFPT Γ-point phonons, permittivity and Born charges with their ground state (28 atoms, 60 k-points, further k-points of its own for the field's response): 9.6 min on 16 vCPUs (AMD EPYC).", "pydefect, finite-size charge corrections, 19 runs: 2 to 4 s each on 4 vCPUs, summing to 49 s.", "Its runs, timed or not, include those on the perfect crystal, and any on an element, but not those behind its hull of competing phases."]}}